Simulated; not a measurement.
{"formula": "Mo1.5V1.5Ge", "space_group": "Pm-3n", "property": "random alloy", "of": {"alloy": "(Mo1-xVx)3Ge", "x": 0.5}, "method": {"name": "r²SCAN on a special quasirandom cell of 64 atoms, at 0 K and without the entropy of mixing", "program": "The DFT code, and icet 4.0 for the arrangement", "known_error": "We have no test on such alloys, and in our tests on eight alloys of two metals, the mixing energy missed the measured or fitted one by 17 meV per atom on average, and by 48 in Cu–Au."}, "notes": ["The formation energy is relative to bcc Mo, bcc V and diamond Ge."], "values": {"mixing_energy_meV_per_atom": -66.5, "interaction_parameter_eV_per_shared_site": -0.355, "formation_energy_eV_per_atom": -0.336, "net_spin_moment_μB_per_atom": 0.0, "density_g_per_cm3": 8.62, "volume_Å3_per_atom": 14.11, "volume_above_vegards_law_percent": -0.1}, "structure": {"cell": {"a": 4.833}, "sites": [[{"Mo": 0.5, "V": 0.5}, "6c", 0.25, 0, 0.5], ["Ge", "2a", 0, 0, 0]], "relaxed_in": "r²SCAN", "starting_structure": "one between the relaxed Mo3Ge and V3Ge, both begun in the structure of Mo3Ge, which is a calculated one from the Materials Project"}, "ground_state": {"method": "r²SCAN", "program": "dft", "energy_above_hull_meV_per_atom": 24}, "notes_on_the_results": {"notes": ["Among measured and predicted phases the hull is of V3Mo3Ge2 (R32), and lies 91 meV per atom below the end members in this structure, from which the mixing energy is taken.", "The mixing energy takes the end members on their usual meshes, and would be −65.9 meV per atom with them on the cell's own k-points. In our tests on small cells of metals, the k-points left errors of up to 4 meV per atom in the mixing energy.", "The cell's spins were started in the ferromagnetic order that was found for V3Ge. No other start was tried, so a lower state may exist, and a real alloy's spins may be disordered. The mixing energy is taken from each end member's own lowest state, which for Mo3Ge has no moments.", "The cell ended with next to no moment.", "The structure is the supercell's average, in Mo3Ge's symmetry, and the atoms lie up to 0.12 Å from its sites. A learned potential took the relaxation's first steps, and DFT finished it.", "The crystal lies 24 meV per atom above another structure of this formula, one built by analogy with a form of V₃Mo₃Si₂, in space group R32. That structure has a formation energy of −0.360 eV per atom and 14.1 Å³ per atom, and is listed with 8 atoms in its primitive cell. On its own mesh of k-points, that structure's gap is zero in r²SCAN."]}, "run_times": {"this_property": ["r²SCAN single point, 5 runs (8 atoms): from 4 s (5×5×5 k-mesh, spin-polarised) to 8 s (686 k-points) on 4 vCPUs, summing to 27 s.", "r²SCAN relaxation (8 atoms, 500 k-points, 5 steps): 11 s on 4 vCPUs (Intel Xeon 6975P-C).", "r²SCAN single point with band energies (8 atoms, 500 k-points, bands at 100 k-points): 13 s on 4 vCPUs (Intel Xeon Platinum 8259CL).", "The learned potential PET-OMat, first guess at the structure, which DFT may not use (8 atoms): 11 s on 4 vCPUs (AMD EPYC).", "r²SCAN single point, 11 runs (8 atoms): from 3 s (500 k-points, light settings) to 1.7 min (500 k-points, spin-polarised, light settings) on 4 vCPUs (Intel Xeon), summing to 6.8 min.", "r²SCAN single point, 7 runs: from 11 s (16 atoms, 6×6×6 k-mesh, spin-polarised, light settings) to 5.1 min (64 atoms, 120 k-points) on 16 vCPUs (Intel Xeon), summing to 8.2 min.", "r²SCAN relaxation, 3 runs (spin-polarised, 4 steps): from 5 s (8 atoms, 500 k-points) to 15 min (64 atoms, 4×4×4 k-mesh) on 16 vCPUs (Intel Xeon), summing to 28 min.", "r²SCAN single point with band energies, 2 runs (8 atoms, 864 k-points, bands at 85 k-points, spin-polarised): 13 to 17 s each on 16 vCPUs (Intel Xeon).", "The learned potential PET-OMat, relaxations of the shaken end members, with the choice of their supercell (64 atoms): 23 s on 4 vCPUs (AMD EPYC).", "icet and the learned potential PET-OMat, search for a special quasirandom structure, and its relaxation to start DFT from (64 atoms): 27 s on 4 vCPUs (AMD EPYC).", "Together these used 10 vCPU-hours.", "Its runs, timed or not, include those on its pure end members."]}}